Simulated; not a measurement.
{"formula": "Ni2FeSe4", "space_group": "C2/m", "property": "surface energy and work function", "of": {"face": "(1 0 0)", "termination": "Ni, with Se at 1.17 Å beneath it as cut"}, "method": {"name": "r²SCAN on a slab", "program": "dft", "known_error": "In our r²SCAN tests on four faces of Fe and Ni, work functions were 0.25 to 1.0 eV too low, and Fe's mean surface energy matched measurement; other magnets' are untested."}, "notes": ["The slab was started in the crystal's magnetic order, and no other was tried at the face.", "The surface stress is rough: in our test on one face of a metal, it went from 0.8 to 1.9 N/m with the mesh and the thickness.", "The moments are sizes, for each element's outermost atoms, however deep those lie. Each is within a sphere whose radius is about 0.4 of its atom's shortest bond, so a change in that bond at the face changes the value by that alone.", "The cut parts a slightly buckled plane of atoms, and a face that ends in the whole plane can have very different values.", "The cut breaks 26.6 Ni–Se (2.44 to 2.53 Å) and 8.9 Ni–Fe (2.86 Å) bonds per nm², for the two new faces together.", "The slab is bare and stoichiometric. A learned potential (PET-OMat) chose its cut and starting positions, from which r²SCAN relaxed it. A reconstruction may have been missed, and no other thickness was tried.", "The remaining notes are on the crystal's structure and ground state.", "A real form can lie above another if it is made at high pressure or temperature. DFT can also misrank two forms, as r²SCAN puts rutile above anatase, and hcp Co above bcc.", "A non-collinear magnetic order, of which none was calculated, may be lower.", "Without a U, r²SCAN can turn an insulating sulfide or selenide with moments into a metal, as r²SCAN did GaV₄S₈ in our tests, though most such metals had no gap in HSE06 either.", "r²SCAN can give a metal moments that are too large, or that the real one lacks, and can choose the wrong order."], "caution": "Some of these results are doubtful; see the notes after them.", "values": {"surface_energy_J_per_m2": 0.41, "work_function_eV": 5.58, "tensile_surface_stress_averaged_over_directions_N_per_m": -0.4, "outer_atoms_move_out_from_slab_middle_A": {"Ni": -2.58}, "moment_within_spheres_of_topmost_atoms_μB": {"Ni": 0.82, "Fe": 3.38}, "their_moment_within_spheres_in_the_crystal_μB": {"Ni": 0.85, "Fe": 3.31}}, "structure": {"cell": {"a": 12.672, "b": 3.609, "c": 6.26, "beta": 119.18}, "sites": [["Ni", "4i", 0.2585, 0, 0.2729], ["Fe", "2a", 0, 0, 0], ["Se", "4i", 0.1265, 0, 0.4556], ["Se", "4i", 0.3646, 0, 0.0295]], "relaxed_in": "r²SCAN", "starting_structure": "a calculated one from the Materials Project", "slab": {"atoms": 14, "thickness_A": 11.1, "surface_cell": {"a": 3.61, "b": 6.26, "gamma": 90.0}}}, "ground_state": {"method": "r²SCAN", "program": "dft", "energy_above_hull_meV_per_atom": 48, "magnetic_order": "ferrimagnetic"}, "notes_on_the_results": {"notes": ["Relaxing forms new Ni–Se bonds of 2.53 Å in place of severed ones.", "It moves Ni atoms by up to 2.6 Å, so the values are of a face that has rearranged, and may no longer end as it was cut.", "The remaining notes are on the crystal's structure and ground state.", "Another structure of this formula, one built by analogy in space group Fd-3m, lies 44 meV per atom below the crystal."]}, "run_times": {"this_property": ["The learned potential PET-OMat, first guess at the structure, which DFT may not use (7 atoms): 13 s on 4 vCPUs (AMD EPYC).", "The learned potential PET-OMat, screening and relaxations of candidate slabs, 3 runs (at most 96 atoms): from 37 s (1 face) to 5.0 min (16 faces) on 16 vCPUs, summing to 6.3 min.", "r²SCAN relaxation in a fixed cell, 3 runs (spin-polarised, cell with vacuum): from 48 s (14 atoms, 60 k-points, 7 steps) to 3.1 min (28 atoms, 30 k-points, 7 steps) on 16 vCPUs (AMD EPYC), summing to 5.1 min.", "r²SCAN single point, 6 runs (spin-polarised): from 34 s (14 atoms, 135 k-points, cell with vacuum) to 3.3 min (28 atoms, 75 k-points, cell with vacuum) on 16 vCPUs (AMD EPYC), summing to 9.8 min.", "Together these used 5.7 vCPU-hours.", "These runs were for 3 cuts of its faces together."]}}